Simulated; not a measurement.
{"material": "amorphous SiO₂/largely crystalline HfO₂ with an oxide layer of W", "family": "dipole layers between amorphous silica and largely crystalline hafnia", "design": {"dopant": "W", "codopant": null, "share": 50}, "added_cations_1e14_per_cm2": {"W": 7.26}, "method": "Learned potentials made this structure. NEP89 quenched the two films, and PET-MAD relaxed them, and then, with every mass set to 25 u, melted the middle of the stack at 5000 K, held it at 3200 K for 4.5 ps, cooled it to 1400 K in 9 ps and then to 100 K, and relaxed it. r²SCAN at 500 eV (PAW, Γ point, dipole correction) then relaxed it for up to 12 steps, towards 0.12 eV/Å. Atoms tagged 0 stayed where the potentials put them, and those tagged 2 moved as one body. The undoped stacks' and crystalline oxides' values were calculated beforehand in the DFT code, with the same PAW files. A threshold shift is the vacuum step of a blank, which is the same stack with a layer of HfO₂, less this stack's.", "check_against_measurements": "This method missed its check: for six elements, differences between mean shifts were 0.32 V off, where 0.25 was allowed and predicting no change gives 0.44. That supports a large change's direction, and not its size. The other quantities are unchecked. No measured shift was compared for W.", "limits": "There is no silicon channel, gate metal or fixed charge, and the layer was put at the interface by hand. The potentials have no explicit long-range electrostatics. PET-MAD's energies favour large dipoles more than r²SCAN's do, so it probably exaggerates differences between layers. The slab's free faces can set its gap. The melt's height is fixed by an assumed volume for each oxide, which the added thickness mostly repeats.", "note": "This is one small glass. Its step scatters from glass to glass by 0.6 to 1.2 V, depending on the layer, so only the mean of many is a prediction. A state's shares are as the DFT code divides it among the atoms, and another division would give other shares.", "zero_of_the_shifts": "The blank only adds HfO₂ to HfO₂, which should shift nothing, yet its vacuum step lies 0.26 ± 0.05 V from that of the stack with no layer, for an unknown cause. So the zero of these shifts is unsure by about that much, and those from the blank were mostly more negative than the measured ones. This layer's mean shift is negative from the blank and positive from the stack with no layer, so the calculation doesn't show which way it moves a threshold.", "threshold_shift_of_all_cells_V": {"mean": -0.239, "standard_error": 0.08, "cells": 127, "mean_from_the_stack_with_no_layer": 0.022}, "r2SCAN": {"vacuum_step_hafnia_less_silica_eV": -0.626, "slab_gap_eV": 2.531, "highest_filled_state_shares": {"O": 0.95, "Si": 0.0, "Hf": 0.05, "W": 0.0}, "lowest_empty_state_shares": {"O": 0.39, "Si": 0.02, "Hf": 0.01, "W": 0.59}, "threshold_shift_V": -0.924, "largest_force_left_eV_per_angstrom": 0.657, "dopants": {"W": {"effective_coordination_number": 4.23, "oxygen_bond_angstrom": 1.808, "share_of_its_oxygens_on_Si": 0.25, "share_of_its_oxygens_on_Hf": 0.38}}, "Si_O_Si_bridges": 42, "oxygens_on_one_Si": 12, "O_O_bonds": 0}, "structure_from_the_learned_potentials": {"cell_angstrom": [10.5, 10.5, 31.0], "elements": "O O Si O O O O O O O Si O O O Si Si O O Si Si O O Si Si O O Si O Si Si O Si Si Si Si Si O Si Si O Si O Si O O O O O Si O O O O O O Si O O O O O O O Si O O Si O O O O O Hf O O Hf O O O O O Hf Hf Hf O Hf O O O O Hf O O O Hf O O Hf Hf O O O O O O O Hf O O O Hf Hf Hf O O O O O O O O Hf O O O Hf Hf Hf O Hf O Hf O O Hf O O O O Hf Hf Hf O O O O O W W W O O O O O O O W O W W O O O O O O O O O O O W W O O", "tags": "01011101001011010000100101111100011100000000010100001111011111011111100021121221221111222221221111221121121221112112212122112112122221121122122111111111111111111111111111111111", "positions_angstrom": [[8.918, 8.432, 8.429], [8.961, 0.317, 12.704], [9.775, 1.052, 7.195], [3.25, 0.267, 12.288], [7.476, 9.77, 10.072], [5.497, 0.361, 11.138], [4.837, 8.443, 8.027], [9.689, 8.892, 10.987], [6.283, 1.078, 8.643], [0.777, 1.049, 6.608], [4.212, 9.883, 11.334], [5.702, 6.305, 5.598], [0.622, 0.526, 11.153], [4.925, 6.677, 10.011], [7.134, 6.383, 6.471], [10.182, 10.032, 11.999], [3.78, 4.45, 5.344], [2.109, 9.531, 5.483], [1.842, 8.138, 6.324], [5.511, 2.351, 7.997], [6.67, 0.783, 14.21], [2.535, 3.349, 7.297], [4.111, 5.93, 5.994], [8.514, 3.329, 10.432], [6.579, 3.515, 7.774], [8.888, 6.341, 12.77], [0.336, 1.607, 10.013], [3.609, 5.736, 11.974], [7.687, 6.072, 11.68], [8.503, 8.536, 9.964], [4.159, 5.885, 7.618], [8.142, 3.76, 7.496], [2.794, 3.078, 8.866], [8.581, 1.45, 21.217], [2.694, 4.474, 11.489], [0.857, 1.692, 14.916], [8.94, 2.442, 6.896], [2.239, 0.499, 6.181], [9.228, 8.556, 6.838], [8.087, 7.658, 6.069], [5.133, 6.892, 8.461], [8.111, 5.044, 6.471], [3.501, 2.99, 6.033], [4.367, 2.756, 9.066], [4.866, 2.257, 6.523], [10.041, 2.841, 10.728], [2.849, 6.98, 5.675], [0.836, 7.041, 14.283], [3.508, 9.333, 8.356], [3.264, 0.193, 7.462], [6.653, 6.576, 8.013], [2.259, 8.384, 7.893], [7.906, 7.104, 10.457], [1.311, 4.59, 12.425], [3.309, 3.016, 11.865], [3.17, 1.768, 12.869], [0.204, 7.961, 6.381], [2.496, 4.378, 9.873], [7.566, 2.015, 10.601], [4.489, 8.386, 11.944], [0.751, 6.954, 11.607], [1.754, 1.936, 13.628], [8.663, 4.085, 9.007], [6.738, 0.688, 10.148], [3.466, 9.691, 9.913], [7.917, 4.491, 11.386], [4.783, 6.808, 11.609], [1.776, 1.959, 9.395], [6.199, 6.336, 12.267], [9.102, 10.183, 6.586], [2.8, 1.732, 5.25], [9.939, 0.973, 8.815], [10.388, 7.995, 25.323], [3.369, 0.087, 20.12], [10.082, 1.812, 20.633], [6.888, 2.747, 25.325], [1.626, 5.013, 22.158], [1.641, 4.04, 25.697], [3.388, 1.272, 23.936], [0.369, 5.459, 17.082], [10.386, 9.246, 23.739], [3.388, 2.746, 25.323], [5.23, 1.019, 20.134], [10.217, 8.819, 21.758], [1.412, 10.294, 18.209], [7.062, 3.456, 18.289], [8.638, 1.601, 25.75], [3.388, 6.523, 23.938], [6.889, 6.522, 23.937], [8.636, 9.29, 25.697], [8.638, 5.41, 24.225], [8.894, 0.01, 22.14], [10.389, 6.524, 23.934], [1.637, 1.599, 25.748], [1.414, 0.895, 20.198], [0.539, 8.376, 16.544], [5.055, 10.362, 22.034], [10.334, 3.766, 21.595], [3.388, 7.996, 25.325], [5.137, 1.6, 25.749], [1.652, 10.306, 22.042], [0.517, 7.482, 19.12], [10.387, 1.273, 23.937], [9.945, 4.737, 14.588], [3.307, 5.025, 20.176], [5.138, 6.85, 25.749], [4.9, 6.336, 20.262], [6.887, 9.245, 23.741], [10.387, 3.997, 23.743], [6.436, 1.48, 18.456], [6.878, 9.198, 21.505], [6.996, 10.044, 17.774], [6.889, 7.995, 25.324], [1.346, 7.68, 21.8], [8.657, 5.096, 22.068], [5.134, 4.041, 25.698], [8.634, 4.042, 25.699], [4.187, 2.515, 18.949], [6.888, 1.273, 23.938], [5.188, 2.62, 21.405], [8.64, 6.849, 25.75], [5.138, 0.16, 24.224], [8.464, 8.033, 21.32], [1.909, 2.535, 21.36], [3.388, 3.996, 23.74], [3.466, 3.707, 21.69], [7.016, 4.017, 21.58], [1.636, 0.16, 24.222], [5.18, 5.164, 22.069], [5.138, 5.41, 24.225], [5.137, 9.29, 25.698], [8.636, 0.161, 24.224], [6.887, 3.995, 23.742], [5.432, 10.441, 16.4], [3.379, 9.085, 21.568], [1.636, 9.29, 25.696], [8.076, 0.74, 16.372], [6.051, 2.796, 16.237], [3.388, 9.244, 23.74], [10.388, 2.746, 25.325], [1.602, 6.215, 20.433], [1.637, 5.41, 24.225], [1.636, 6.85, 25.75], [8.484, 2.606, 22.341], [3.243, 7.583, 20.202], [3.067, 4.457, 17.322], [9.038, 9.333, 14.833], [1.162, 8.908, 14.869], [2.943, 2.794, 17.694], [5.28, 1.45, 15.461], [6.311, 4.836, 19.703], [4.399, 1.954, 13.903], [0.014, 9.843, 20.09], [7.185, 0.722, 20.801], [4.873, 6.796, 18.248], [7.966, 2.988, 20.016], [2.842, 8.782, 14.896], [0.22, 6.041, 12.93], [1.135, 2.872, 16.043], [5.902, 6.694, 16.788], [0.172, 9.017, 18.288], [5.365, 7.851, 21.534], [9.759, 1.872, 14.654], [3.538, 1.709, 16.293], [0.163, 4.886, 20.06], [1.483, 2.391, 18.648], [6.876, 5.21, 17.051], [4.976, 6.571, 15.351], [6.101, 9.521, 19.493], [8.822, 3.514, 17.195], [1.051, 0.205, 15.469], [0.691, 9.402, 13.126], [8.46, 0.453, 14.623], [10.214, 4.148, 16.24], [6.877, 8.225, 16.8], [8.927, 9.432, 18.123]]}, "structure_after_r2SCAN": {"cell_angstrom": [10.5, 10.5, 31.0], "elements": "O O Si O O O O O O O Si O O O Si Si O O Si Si O O Si Si O O Si O Si Si O Si Si Si Si Si O Si Si O Si O Si O O O O O Si O O O O O O Si O O O O O O O Si O O Si O O O O O Hf O O Hf O O O O O Hf Hf Hf O Hf O O O O Hf O O O Hf O O Hf Hf O O O O O O O Hf O O O Hf Hf Hf O O O O O O O O Hf O O O Hf Hf Hf O Hf O Hf O O Hf O O O O Hf Hf Hf O O O O O W W W O O O O O O O W O W W O O O O O O O O O O O W W O O", "tags": "01011101001011010000100101111100011100000000010100001111011111011111100021121221221111222221221111221121121221112112212122112112122221121122122111111111111111111111111111111111", "positions_angstrom": [[8.918, 8.432, 8.429], [9.178, 0.082, 12.761], [9.775, 1.052, 7.195], [3.354, 0.325, 12.299], [7.633, 9.816, 10.116], [5.559, 0.318, 11.102], [4.837, 8.443, 8.027], [9.925, 8.868, 10.879], [6.283, 1.078, 8.643], [0.777, 1.049, 6.608], [4.247, 9.894, 11.327], [5.702, 6.305, 5.598], [0.716, 0.555, 11.167], [4.969, 6.671, 10.014], [7.134, 6.383, 6.471], [10.427, 9.918, 11.987], [3.78, 4.45, 5.344], [2.109, 9.531, 5.483], [1.842, 8.138, 6.324], [5.511, 2.351, 7.997], [7.07, 0.509, 14.326], [2.535, 3.349, 7.297], [4.111, 5.93, 5.994], [8.532, 3.336, 10.436], [6.579, 3.515, 7.774], [8.909, 6.189, 12.924], [0.35, 1.599, 10.016], [3.66, 5.763, 11.99], [7.756, 6.073, 11.756], [8.625, 8.548, 9.996], [4.159, 5.885, 7.618], [8.142, 3.76, 7.496], [2.794, 3.078, 8.866], [9.148, 1.418, 21.379], [2.814, 4.431, 11.562], [1.257, 1.589, 15.05], [8.94, 2.442, 6.896], [2.239, 0.499, 6.181], [9.228, 8.556, 6.838], [8.087, 7.658, 6.069], [5.133, 6.892, 8.461], [8.111, 5.044, 6.471], [3.501, 2.99, 6.033], [4.367, 2.756, 9.066], [4.866, 2.257, 6.523], [10.055, 2.835, 10.726], [2.849, 6.98, 5.675], [0.895, 6.928, 14.331], [3.508, 9.333, 8.356], [3.264, 0.193, 7.462], [6.653, 6.576, 8.013], [2.259, 8.384, 7.893], [8.033, 7.146, 10.573], [1.441, 4.495, 12.501], [3.593, 3.058, 11.974], [3.491, 1.793, 12.979], [0.204, 7.961, 6.381], [2.541, 4.32, 9.952], [7.582, 2.027, 10.6], [4.534, 8.398, 11.926], [0.69, 6.793, 11.674], [2.155, 2.084, 13.837], [8.663, 4.085, 9.007], [6.797, 0.682, 10.135], [3.473, 9.697, 9.914], [7.936, 4.504, 11.372], [4.836, 6.822, 11.614], [1.767, 1.959, 9.354], [6.25, 6.358, 12.282], [9.102, 10.183, 6.586], [2.8, 1.732, 5.25], [9.939, 0.973, 8.815], [10.985, 7.944, 25.544], [3.992, 0.13, 20.277], [10.629, 1.756, 20.718], [7.484, 2.696, 25.546], [2.23, 4.945, 22.36], [2.237, 3.989, 25.918], [3.984, 1.22, 24.157], [0.641, 5.337, 17.17], [10.983, 9.195, 23.96], [3.984, 2.694, 25.544], [5.875, 0.992, 20.297], [10.771, 8.792, 21.959], [1.864, 10.36, 18.285], [7.386, 3.372, 18.525], [9.235, 1.55, 25.971], [3.984, 6.471, 24.159], [7.486, 6.47, 24.158], [9.233, 9.239, 25.918], [9.235, 5.358, 24.446], [9.504, 0.008, 22.343], [10.985, 6.473, 24.155], [2.233, 1.548, 25.969], [1.994, 0.835, 20.368], [1.069, 8.366, 16.611], [5.658, 10.352, 22.239], [10.959, 3.687, 21.819], [3.985, 7.944, 25.546], [5.734, 1.548, 25.97], [2.261, 10.222, 22.214], [1.282, 7.429, 19.127], [10.984, 1.222, 24.158], [10.172, 4.522, 14.691], [3.886, 4.959, 20.358], [5.735, 6.798, 25.97], [5.461, 6.304, 20.537], [7.484, 9.194, 23.962], [10.984, 3.945, 23.964], [7.101, 1.271, 18.622], [7.468, 9.14, 21.732], [7.523, 9.864, 17.952], [7.486, 7.943, 25.545], [1.686, 7.477, 21.952], [9.252, 5.06, 22.279], [5.73, 3.989, 25.919], [9.231, 3.99, 25.92], [5.278, 2.839, 18.83], [7.485, 1.221, 24.159], [5.667, 2.586, 21.507], [9.237, 6.798, 25.971], [5.734, 0.108, 24.446], [9.034, 7.994, 21.512], [2.424, 2.46, 21.618], [3.984, 3.944, 23.961], [3.984, 3.676, 21.92], [7.619, 4.026, 21.79], [2.233, 0.109, 24.443], [5.73, 5.105, 22.301], [5.734, 5.359, 24.446], [5.734, 9.238, 25.919], [9.233, 0.11, 24.446], [7.484, 3.943, 23.963], [5.859, 10.363, 16.62], [4.037, 9.124, 21.792], [2.232, 9.239, 25.917], [8.564, 0.456, 16.454], [6.595, 2.572, 16.223], [3.984, 9.193, 23.961], [10.984, 2.694, 25.546], [2.146, 6.153, 20.585], [2.234, 5.359, 24.446], [2.233, 6.798, 25.971], [9.101, 2.582, 22.498], [3.797, 7.56, 20.563], [3.524, 4.51, 17.281], [9.61, 9.14, 14.895], [1.473, 8.77, 14.823], [3.74, 2.9, 17.839], [5.737, 1.258, 15.515], [6.924, 4.913, 19.966], [4.789, 1.747, 13.95], [0.675, 9.713, 20.243], [7.754, 0.645, 21.041], [5.296, 6.778, 18.515], [8.379, 2.901, 20.213], [3.116, 8.443, 14.68], [0.263, 5.877, 13.031], [1.357, 2.672, 16.285], [6.255, 6.597, 17.021], [0.756, 8.965, 18.385], [5.949, 7.82, 21.81], [10.16, 1.626, 14.683], [4.024, 1.758, 16.426], [0.736, 4.783, 20.261], [2.45, 2.38, 18.945], [7.122, 5.034, 17.228], [5.265, 6.54, 15.629], [6.683, 9.404, 19.72], [9.126, 3.366, 17.345], [1.632, 0.074, 15.395], [0.994, 9.27, 13.045], [8.895, 0.219, 14.701], [10.496, 3.998, 16.37], [7.344, 8.053, 16.967], [9.475, 9.275, 18.32]]}, "run_times": ["melt and quench of 2 cells with the learned potential PET-MAD, 64 runs (176 atoms): 2,266 to 5,828 s each on 4 vCPUs (AMD EPYC, Intel Xeon).", "r²SCAN relaxation, 126 runs (176 atoms): 113 to 816 s each on 16 vCPUs (AMD EPYC, Intel Xeon).", "HSE06 single point, 4 runs (176 atoms): 574 to 992 s each on 16 vCPUs (AMD EPYC, Intel Xeon).", "r²SCAN relaxation (176 atoms): 554 s on 16 vCPUs (AMD EPYC)."]}